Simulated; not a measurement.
{"material": "Au₄Al with Fe on 8 of 16 Au sites", "family": "alloyed compounds of solder joints and wire bonds", "design": {"compound": "Au4Al", "pad_additive": "Fe", "pad_percent": 50, "solder_additive": "none", "solder_percent": 20}, "formula": "Au2Fe2Al", "started_from": "a measured structure of the plain compound (Büchler and Range, Journal of the Less-Common Metals 161, 347, 1990; Crystallography Open Database 1523317)", "space_group_of_that_start": "P2_13", "method": "r²SCAN, at 0 K, with the cell and atoms relaxed and without spin–orbit coupling", "check_against_measurements": {"summary": "For plain compounds the change of volume passed its check against diffraction, where differences between two missed by 1.6 percentage points (root mean square, 106 crystals), or 2.1 for those of Fe and Co (19). So did an additive's effect on it in alloys without Fe or Co, missing by 0.8 in 10 series. The heat was compared with calorimetry on 52 crystals, and on 11 additions, whose effects it missed by 3.7 kJ for each mole of atoms, against a bar of 2.5, and the energy above rivals is unchecked.", "properties": {"change of volume": {"bar": "missed, with an error in an additive's effect of 1.01 percentage points in alloys with Fe or Co, the only ones that missed, against a bar of 1 and 1.7 for predicting no change", "least_change_taken_as_resolved": "2.2 percentage points"}, "heat of reaction": {"bar": "missed, with an error in a change of 11 kJ for each mole of atoms, against a bar of 8 and 27 for predicting no change", "least_change_taken_as_resolved": "11.1 kJ/mol of atoms"}}}, "warnings": "The compound is in the lowest of the ordered structures that were tried, which isn't always the one that is known, and it may form only when hot or under pressure. Most measured compounds of Cu, Ni, Fe and Co give out more heat than is calculated, so a positive heat needn't mean that one doesn't form. The rivals are the elements and a list of binary compounds, calculated in the same way, with no solid solutions or ternary compounds. Phonons aren't tested.", "volume_change_on_forming_from_the_solid_elements_percent": 0.62, "heat_of_formation_kJ_per_mole_of_atoms": -10.57, "energy_above_its_rivals_kJ_per_mole_of_atoms": 7.84, "rivals_lowest_mixture_by_shares_of_the_atoms": {"Fe": 0.4, "Au2Al": 0.6}, "largest_move_of_an_atom_on_relaxing_angstrom": 0.62, "largest_strain_of_the_cells_shape_percent": 2.2, "passes_the_test_of_stability": false, "test_of_stability": "On relaxing, no atom moves by over 0.6 Å and the cell's shape strains by at most 12%. The crystal also lies at most 5 kJ for each mole of atoms above its rivals, or, if the compound without additives already lies above its own rivals, at most 5 kJ more than that.", "volume_cubic_angstrom_per_atom": 14.996, "density_g_per_cm3": 11.795, "structure_before_relaxing": {"cell_angstrom": [[6.597, 0.0, 0.0], [0.0, 6.597, 0.0], [0.0, 0.0, 6.597]], "symbols": ["Au", "Au", "Fe", "Fe", "Au", "Fe", "Fe", "Fe", "Fe", "Au", "Au", "Au", "Fe", "Au", "Fe", "Au", "Al", "Al", "Al", "Al"], "fractional_positions": [[0.0673, 0.0673, 0.0673], [0.4327, 0.9327, 0.5673], [0.5673, 0.4327, 0.9327], [0.9327, 0.5673, 0.4327], [0.0375, 0.8672, 0.7007], [0.4625, 0.1328, 0.2007], [0.5375, 0.6328, 0.2993], [0.9625, 0.3672, 0.7993], [0.7007, 0.0375, 0.8672], [0.2007, 0.4625, 0.1328], [0.2993, 0.5375, 0.6328], [0.7993, 0.9625, 0.3672], [0.8672, 0.7007, 0.0375], [0.1328, 0.2007, 0.4625], [0.6328, 0.2993, 0.5375], [0.3672, 0.7993, 0.9625], [0.6903, 0.6903, 0.6903], [0.8097, 0.3097, 0.1903], [0.1903, 0.8097, 0.3097], [0.3097, 0.1903, 0.8097]]}, "structure_after_relaxing": {"cell_angstrom": [[6.7079, -0.0273, 0.0218], [-0.0266, 6.7788, 0.1007], [0.0204, 0.1008, 6.5976]], "symbols": ["Au", "Au", "Fe", "Fe", "Au", "Fe", "Fe", "Fe", "Fe", "Au", "Au", "Au", "Fe", "Au", "Fe", "Au", "Al", "Al", "Al", "Al"], "fractional_positions": [[0.07837, 0.05659, 0.05021], [0.42731, 0.95881, 0.55025], [0.57343, 0.43115, 0.94145], [0.92145, 0.55147, 0.43609], [0.02108, 0.81909, 0.71942], [0.46346, 0.18595, 0.20516], [0.56687, 0.56615, 0.29334], [0.92892, 0.40976, 0.80629], [0.71992, 0.09761, 0.85612], [0.19907, 0.47211, 0.1116], [0.30896, 0.53122, 0.60826], [0.77476, 0.9316, 0.3333], [0.84075, 0.67148, 0.05604], [0.07156, 0.19012, 0.49961], [0.65302, 0.31142, 0.55527], [0.44971, 0.82624, 0.99504], [0.66797, 0.69148, 0.67563], [0.82696, 0.30052, 0.1865], [0.1794, 0.79844, 0.31179], [0.32705, 0.19879, 0.80864]]}, "additives_sites": "One ordered arrangement, the lowest that the learned potential PET-MAD found on relaxing candidates. It also gave the starting volume.", "moments_from_a_parallel_start_bohr_magnetons": [0.02, 0.02, 2.74, 2.72, 0.05, 3.09, 3.01, 3.02, 3.06, 0.05, 0.05, 0.03, 3.02, 0.03, 2.97, 0.05, -0.06, -0.08, -0.04, -0.03], "unused_percentage": "Where the design's additive is \"none\", nothing is added, and the percentage beside it has no effect.", "run_times": ["search of arrangements with the learned potential PET-MAD (20 atoms): 219 s on 16 vCPUs (AMD EPYC).", "r²SCAN relaxation of the cell, 2 runs (20 atoms): 2,462 to 4,951 s each on 16 vCPUs (Intel Xeon).", "r²SCAN relaxation of the cell, 2 runs (20 atoms): 1,714 to 2,733 s each on 60 vCPUs (AMD EPYC)."]}